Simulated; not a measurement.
{"formula": "PrCuSn2", "space_group": "Cmcm", "property": "optical response and colour of a metal", "method": {"name": "r²SCAN", "program": "our DFT code", "known_error": "In our tests on 21 metals, its reflectance near 633 nm missed the measured one by 4 percentage points in the median, but by 19 to 28 in copper, TiN and AuAl₂, and in an earlier test by 38 in VN."}, "notes": ["The spectrum is that of independent particles, without local fields or spin–orbit coupling. The free electrons' damping isn't calculated, but taken as 0.1 eV. The transitions between bands are smeared by 0.1 eV, and their lifetimes, which would smooth peaks and dips, are left out.", "A reflectance is a flat surface's at normal incidence, and the colour is that of its mirror reflection in daylight. They and ε are means over polarisations. The film is free-standing and has that mean ε, and the sunlight is AM1.5G. The sphere is far smaller than the wavelength, and a value for a range is a mean over photon energy.", "r²SCAN puts the filled d bands of Cu too high, so any transitions from them begin too low, in a true metal by some tenths of an eV. The 4f electrons of Pr are held in the core, so every transition from or to them is missing.", "The lowest plasmon is taken as the first energy at which ε₁ rises through zero with an ε₂ under 2, or under 5 if that zero is sharp. The strongest peak of energy loss can lie far higher. Over 8 eV ε₁ often grazes zero, so the plasmon can be many eV wide, and another zero could have counted. Its energy hasn't been tested against measurement.", "The remaining notes are on the crystal's structure and ground state.", "Pr is calculated as trivalent, with its 4f electrons held in the core, so their moment and levels are left out. Its PAW file is pslibrary's, regenerated with an added f projector that was set by agreement with VASP.", "The ground state's values with spin–orbit coupling are our DFT code's without it, plus the changes that VASP finds in r²SCAN, since our DFT code can't add it with our PAW files that hold 4f electrons in the core."], "structure": {"cell": {"a": 4.465, "b": 18.792, "c": 4.555}, "sites": [["Pr", "4c", 0, 0.1052, 0.25], ["Cu", "4c", 0, 0.3238, 0.25], ["Sn", "4c", 0, 0.4565, 0.25], ["Sn", "4c", 0, 0.7493, 0.25]], "relaxed_in": "r²SCAN", "starting_structure": "a calculated one from the Materials Project"}, "values": {"unscreened_plasma_energy_of_free_electrons_eV": 3.09, "least_unscreened_plasma_energy_over_polarisations_eV": 2.17, "polarisation_of_plasmon_and_onset": "along c", "lowest_plasmon_eV": 13.2, "interband_onset_eV": null, "reflectance_percent": {"450 nm": 54, "550 nm": 57, "633 nm": 60, "650 nm": 60}, "permittivity_at_633_nm": {"ε1": -3.7, "ε2": 24}, "interband_ε2": {"0.5 eV": 86, "0.75 eV": 51, "1 eV": 38, "1.25 eV": 30, "1.5 eV": 31, "2 eV": 23, "3 eV": 14, "5 eV": 8.5}, "plasmonic_quality_−ε1/ε2_at_633_nm": 0.15, "colour_CIELAB": {"L*": 80, "a*": 1, "b*": 3, "C*": 3}, "sunlight_absorbed_by_an_opaque_piece_percent": 40, "daylight_through_a_10_nm_film_percent": 22, "width_of_hyperbolic_range_eV": 0.0, "absorption_of_a_small_sphere_in_water_um2_per_um3": {"400 to 700 nm": 15, "700 to 1350 nm": 4.3}, "mean_interband_ε2_from_800_to_2500_nm": 43}, "ground_state": {"method": "r²SCAN", "program": "our DFT code", "energy_above_hull_meV_per_atom": 24, "magnetic_order_without_4f_moments": "none"}, "notes_on_the_results": {"notes": ["The free electrons' plasma energy is 3.09 eV (3.3 along a, 2.2 along b and 3.7 along c). The plasmon is given for light polarised along c, where the crystal conducts best. That polarisation's ε₁ first rises through zero at 1.36 eV, but with an ε₂ of 32 that is too damped to count as a plasmon. The lowest zero that is sharp, or has little loss, is the plasmon at 13.20 eV.", "For light polarised along c, the ε₂ of the transitions between bands is already over 1 at 0.3 eV, the lowest energy that is looked at, so no onset is given. A clear window, in which it stays under 1 just above the plasmon, is looked for only where the plasmon lies under 5 eV.", "At 633 nm, by axis, ε is −4.0 + 21i along a, 2.2 + 25i along b and −9.5 + 27i along c. Depending on the polarisation, it reflects 58% along a, 56% along b and 65% along c, a contrast of 9 points.", "The absorption of a small sphere of it in water has no strong, clear peak between 0.5 and 5 eV, but rises to 62 μm² per μm³ by 5 eV. The sphere's plasmon needs ε₁ near −3.5 and a small ε₂.", "From 0.3 eV, the lowest energy that is looked at, to 2.72 eV, ε₁ is negative for one polarisation and positive for another, and that is the widest of several such stretches. But to count as hyperbolic it has to be larger in size than ε₂ in both, and no such range is 0.05 eV wide. Within that stretch it comes nearest at 0.99 eV, where ε is −6.6 + 47i along a, 13 + 30i along b and −17 + 39i along c."]}, "run_times": {"this_property": ["Our DFT code, r²SCAN single point with independent-particle optics (8 atoms, 320 k-points, 64 empty bands): 27 min on 4 vCPUs (AMD EPYC)."]}}